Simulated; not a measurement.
{"material": "amorphous SiO₂/largely crystalline HfO₂ with an oxide layer of 75% Al and 25% Ti", "family": "dipole layers between amorphous silica and largely crystalline hafnia", "design": {"dopant": "Al", "codopant": "Ti", "share": 25}, "added_cations_1e14_per_cm2": {"Al": 5.44, "Ti": 1.81}, "method": "Learned potentials made this structure. NEP89 quenched the two films, and PET-MAD relaxed them, and then, with every mass set to 25 u, melted the middle of the stack at 5000 K, held it at 3200 K for 4.5 ps, cooled it to 1400 K in 9 ps and then to 100 K, and relaxed it. r²SCAN at 500 eV (PAW, Γ point, dipole correction) then relaxed it for up to 12 steps, towards 0.12 eV/Å. Atoms tagged 0 stayed where the potentials put them, and those tagged 2 moved as one body. The undoped stacks' and crystalline oxides' values were calculated beforehand in the DFT code, with the same PAW files. A threshold shift is the vacuum step of a blank, which is the same stack with a layer of HfO₂, less this stack's.", "check_against_measurements": "This method missed its check: for six elements, differences between mean shifts were 0.32 V off, where 0.25 was allowed and predicting no change gives 0.44. That supports a large change's direction, and not its size. The other quantities are unchecked. Measured with Al alone, in other stacks: +40 mV for each 10¹⁴/cm² (Suarez-Segovia et al., IEEE Electron Device Letters), and +0.12 V for 0.56 nm of its oxide (Zheng et al., IEEE Transactions on Electron Devices, 2022). Measured with Ti alone, in other stacks: about +0.25 V for 1 nm of its oxide (Maeng et al., Applied Physics Letters 96, 082905, 2010).", "limits": "There is no silicon channel, gate metal or fixed charge, and the layer was put at the interface by hand. The potentials have no explicit long-range electrostatics. PET-MAD's energies favour large dipoles more than r²SCAN's do, so it probably exaggerates differences between layers. The slab's free faces can set its gap. The melt's height is fixed by an assumed volume for each oxide, which the added thickness mostly repeats.", "note": "This is one small glass. Its step scatters from glass to glass by 0.6 to 1.2 V, depending on the layer, so only the mean of many is a prediction. A state's shares are as the DFT code divides it among the atoms, and another division would give other shares.", "zero_of_the_shifts": "The blank only adds HfO₂ to HfO₂, which should shift nothing, yet its vacuum step lies 0.26 ± 0.05 V from that of the stack with no layer, for an unknown cause. So the zero of these shifts is unsure by about that much, and those from the blank were mostly more negative than the measured ones.", "threshold_shift_of_all_cells_V": {"mean": 0.167, "standard_error": 0.069, "cells": 128, "mean_from_the_stack_with_no_layer": 0.431}, "r2SCAN": {"vacuum_step_hafnia_less_silica_eV": -1.096, "slab_gap_eV": 3.44, "highest_filled_state_shares": {"O": 0.95, "Si": 0.0, "Hf": 0.04, "Al": 0.01, "Ti": 0.0}, "lowest_empty_state_shares": {"O": 0.21, "Si": 0.01, "Hf": 0.01, "Al": 0.01, "Ti": 0.77}, "threshold_shift_V": -0.299, "largest_force_left_eV_per_angstrom": 0.188, "dopants": {"Al": {"effective_coordination_number": 4.21, "oxygen_bond_angstrom": 1.79, "share_of_its_oxygens_on_Si": 0.32, "share_of_its_oxygens_on_Hf": 0.68}, "Ti": {"effective_coordination_number": 4.08, "oxygen_bond_angstrom": 1.825, "share_of_its_oxygens_on_Si": 0.5, "share_of_its_oxygens_on_Hf": 0.25}}, "Si_O_Si_bridges": 42, "oxygens_on_one_Si": 12, "O_O_bonds": 0}, "structure_from_the_learned_potentials": {"cell_angstrom": [10.5, 10.5, 28.0], "elements": "O O Si O Si O O O O O Si Si O O O O O O O Si O O Si O O O O O Si O O O O Si O Si O Si O O Si O O O Si O O O Si O Si Si Si Si Si O O O O O O O O O Si Si Si Si O Si O Si O O O Hf O O O O O O O Hf Hf O O O O O Hf Hf O O O O O O Hf Hf O O Hf O Hf O O Hf Hf O Hf Hf O O Hf O Hf O O Hf O O O O O O Hf O Hf O O Hf O O O Hf O Hf Hf O O Hf Hf O Al Al Al O O O O O O O Al Al Al O O O Ti O Ti O O", "tags": "111011001000011111000100110010101011101010011011010000000011000001111111212212121112222111212211112111111221122112221222212122221122111211222112111111111111111111111", "positions_angstrom": [[4.155, 3.174, 10.476], [0.062, 4.011, 9.489], [1.102, 0.641, 8.945], [2.556, 7.418, 8.497], [2.853, 8.773, 15.564], [10.397, 2.887, 12.202], [2.048, 0.667, 7.67], [3.734, 3.728, 5.736], [1.299, 9.663, 9.573], [0.396, 8.59, 7.452], [4.088, 7.032, 8.147], [5.14, 9.681, 6.617], [4.251, 5.845, 7.059], [6.473, 2.306, 11.377], [4.718, 0.454, 11.052], [6.1, 6.092, 11.794], [0.302, 7.315, 9.856], [4.77, 4.725, 14.878], [7.866, 5.01, 7.347], [4.957, 4.532, 6.421], [5.914, 10.472, 7.819], [10.178, 1.114, 8.334], [1.022, 4.642, 8.31], [4.654, 8.32, 7.357], [8.156, 10.476, 9.245], [6.263, 9.002, 9.946], [7.579, 8.41, 7.648], [7.849, 2.363, 8.087], [0.575, 3.001, 10.734], [9.134, 9.117, 5.575], [7.356, 8.949, 15.01], [1.551, 3.405, 7.398], [7.235, 4.246, 9.731], [1.189, 8.236, 8.8], [6.759, 9.864, 12.395], [10.262, 7.158, 11.399], [4.607, 8.29, 11.639], [7.139, 3.821, 8.167], [3.592, 5.745, 11.391], [9.204, 5.132, 5.204], [3.117, 4.443, 10.574], [6.347, 9.361, 5.542], [3.873, 10.435, 5.944], [2.424, 4.919, 9.171], [5.603, 9.572, 11.328], [7.524, 7.031, 5.461], [8.683, 7.07, 11.636], [8.862, 2.247, 10.411], [2.306, 0.413, 6.086], [1.318, 1.688, 10.156], [7.704, 5.474, 5.799], [7.001, 9.549, 8.642], [0.225, 5.644, 5.592], [2.143, 3.384, 5.856], [7.676, 8.526, 6.022], [5.615, 3.677, 7.638], [6.231, 4.824, 5.392], [2.024, 1.841, 5.353], [4.93, 6.681, 9.459], [9.618, 9.75, 14.069], [0.423, 7.21, 5.136], [0.58, 5.734, 7.186], [1.295, 9.807, 5.421], [1.266, 4.502, 5.027], [0.193, 8.676, 5.861], [4.852, 6.76, 11.1], [7.662, 3.273, 10.936], [8.76, 1.42, 8.993], [8.104, 4.152, 12.25], [0.198, 8.534, 13.916], [0.465, 8.287, 12.339], [4.863, 2.036, 11.449], [9.168, 7.011, 21.138], [5.993, 4.298, 17.037], [7.418, 9.764, 22.912], [5.671, 8.475, 22.532], [8.973, 2.218, 16.48], [2.173, 4.491, 20.948], [4.022, 4.982, 19.167], [3.922, 2.081, 22.97], [2.106, 4.859, 14.048], [2.585, 9.529, 17.048], [7.164, 5.871, 19.281], [9.174, 3.232, 22.536], [0.42, 0.647, 21.437], [5.676, 4.483, 20.951], [0.424, 2.081, 22.965], [1.144, 1.318, 16.134], [0.074, 0.67, 19.31], [3.919, 1.964, 16.006], [9.169, 8.476, 22.53], [9.299, 9.156, 18.848], [3.916, 9.765, 22.906], [7.42, 7.323, 22.958], [3.706, 0.126, 19.192], [3.027, 7.188, 15.799], [0.63, 8.446, 19.012], [0.47, 5.702, 19.341], [7.42, 5.892, 21.432], [5.791, 10.478, 18.827], [7.676, 0.686, 19.305], [2.358, 2.554, 18.623], [6.003, 7.321, 18.363], [4.12, 7.725, 18.957], [2.536, 8.874, 19.039], [3.917, 7.325, 22.958], [3.92, 4.52, 22.904], [2.102, 4.453, 18.751], [5.268, 2.479, 14.726], [0.416, 9.766, 22.902], [3.918, 5.894, 21.432], [8.365, 7.264, 15.772], [9.265, 10.245, 17.154], [7.424, 2.079, 22.973], [3.921, 0.647, 21.444], [0.422, 4.522, 22.899], [2.757, 1.214, 17.314], [5.674, 9.734, 20.953], [2.171, 7.014, 21.134], [5.674, 3.229, 22.538], [2.173, 1.761, 21.15], [4.422, 2.303, 12.97], [5.67, 7.007, 21.142], [10.08, 7.286, 14.725], [2.168, 9.737, 20.948], [9.172, 4.486, 20.948], [2.173, 3.233, 22.534], [5.673, 1.758, 21.157], [9.924, 0.684, 15.546], [10.372, 3.679, 17.957], [9.171, 1.762, 21.152], [7.422, 0.644, 21.445], [7.923, 3.45, 18.915], [8.759, 5.212, 16.582], [8.976, 7.38, 17.76], [2.169, 8.477, 22.527], [1.526, 9.095, 14.668], [5.835, 3.749, 18.82], [0.419, 5.896, 21.426], [7.425, 4.52, 22.906], [9.164, 9.737, 20.951], [9.168, 1.884, 18.518], [9.091, 5.308, 18.624], [0.421, 7.326, 22.954], [6.447, 5.107, 15.52], [8.483, 3.128, 13.765], [5.756, 9.621, 15.483], [7.037, 3.523, 14.693], [8.633, 1.396, 13.914], [6.244, 0.691, 14.788], [2.303, 4.721, 16.792], [6.417, 6.771, 16.483], [5.602, 9.416, 17.21], [0.253, 5.744, 12.062], [9.745, 3.807, 16.273], [7.663, 10.35, 13.795], [7.627, 5.999, 12.523], [1.875, 3.816, 11.437], [4.165, 9.343, 14.872], [7.176, 8.707, 19.088], [3.15, 5.411, 15.408], [5.436, 1.869, 18.346], [0.717, 4.393, 13.075], [9.967, 3.866, 14.512], [7.518, 6.056, 14.29]]}, "structure_after_r2SCAN": {"cell_angstrom": [10.5, 10.5, 28.0], "elements": "O O Si O Si O O O O O Si Si O O O O O O O Si O O Si O O O O O Si O O O O Si O Si O Si O O Si O O O Si O O O Si O Si Si Si Si Si O O O O O O O O O Si Si Si Si O Si O Si O O O Hf O O O O O O O Hf Hf O O O O O Hf Hf O O O O O O Hf Hf O O Hf O Hf O O Hf Hf O Hf Hf O O Hf O Hf O O Hf O O O O O O Hf O Hf O O Hf O O O Hf O Hf Hf O O Hf Hf O Al Al Al O O O O O O O Al Al Al O O O Ti O Ti O O", "tags": "111011001000011111000100110010101011101010011011010000000011000001111111212212121112222111212211112111111221122112221222212122221122111211222112111111111111111111111", "positions_angstrom": [[4.17, 3.269, 10.365], [0.077, 3.992, 9.494], [1.117, 0.65, 8.96], [2.556, 7.418, 8.497], [2.605, 9.188, 15.287], [10.43, 2.912, 12.169], [2.048, 0.667, 7.67], [3.734, 3.728, 5.736], [1.306, 9.665, 9.57], [0.396, 8.59, 7.452], [4.088, 7.032, 8.147], [5.14, 9.681, 6.617], [4.251, 5.845, 7.059], [6.403, 2.419, 11.47], [4.67, 0.554, 10.952], [6.079, 6.212, 11.784], [0.323, 7.309, 9.854], [4.714, 5.095, 14.739], [7.866, 5.01, 7.347], [4.957, 4.532, 6.421], [5.914, 10.472, 7.819], [10.178, 1.139, 8.402], [1.022, 4.642, 8.31], [4.654, 8.32, 7.357], [8.151, 10.476, 9.25], [6.218, 9.018, 9.924], [7.579, 8.41, 7.648], [7.849, 2.363, 8.087], [0.665, 3.026, 10.735], [9.134, 9.117, 5.575], [7.14, 9.217, 14.923], [1.551, 3.405, 7.398], [7.206, 4.268, 9.722], [1.189, 8.236, 8.8], [6.674, 9.976, 12.309], [10.301, 7.196, 11.403], [4.524, 8.378, 11.588], [7.139, 3.821, 8.167], [3.571, 5.816, 11.397], [9.204, 5.132, 5.204], [3.128, 4.518, 10.548], [6.347, 9.361, 5.542], [3.873, 10.435, 5.944], [2.412, 4.965, 9.155], [5.524, 9.656, 11.259], [7.524, 7.031, 5.461], [8.724, 7.085, 11.6], [8.771, 2.253, 10.452], [2.306, 0.413, 6.086], [1.39, 1.703, 10.16], [7.704, 5.474, 5.799], [7.001, 9.549, 8.642], [0.225, 5.644, 5.592], [2.143, 3.384, 5.856], [7.676, 8.526, 6.022], [5.615, 3.677, 7.638], [6.231, 4.824, 5.392], [2.024, 1.841, 5.353], [4.925, 6.69, 9.459], [9.355, 9.935, 13.806], [0.423, 7.21, 5.136], [0.58, 5.734, 7.186], [1.295, 9.807, 5.421], [1.266, 4.502, 5.027], [0.193, 8.676, 5.861], [4.819, 6.843, 11.09], [7.619, 3.323, 10.951], [8.741, 1.435, 9.036], [8.071, 4.26, 12.225], [-0.007, 8.784, 13.793], [0.431, 8.413, 12.285], [4.793, 2.128, 11.386], [9.163, 7.258, 20.985], [5.837, 4.604, 17.016], [7.413, 10.011, 22.758], [5.666, 8.722, 22.379], [8.923, 2.312, 16.409], [2.168, 4.738, 20.795], [4.102, 5.569, 19.121], [3.917, 2.328, 22.817], [2.046, 4.587, 14.2], [2.422, 9.789, 16.844], [7.167, 6.051, 19.181], [9.169, 3.479, 22.383], [0.415, 0.894, 21.284], [5.671, 4.73, 20.798], [0.419, 2.328, 22.812], [1.045, 1.656, 16.058], [0.184, 1.01, 19.136], [3.849, 2.237, 15.917], [9.164, 8.723, 22.377], [9.152, 9.318, 18.67], [3.91, 10.012, 22.753], [7.414, 7.57, 22.805], [3.609, 0.472, 19.012], [2.68, 7.583, 15.086], [0.511, 8.734, 18.947], [0.474, 5.966, 19.187], [7.415, 6.139, 21.279], [5.71, 10.624, 18.632], [7.735, 0.761, 19.095], [2.516, 3.052, 18.399], [5.771, 7.302, 18.339], [4.036, 8.192, 18.845], [2.4, 9.232, 18.849], [3.912, 7.572, 22.805], [3.915, 4.768, 22.751], [2.196, 4.92, 18.624], [5.102, 2.748, 14.563], [0.411, 10.014, 22.749], [3.913, 6.141, 21.279], [8.193, 7.576, 15.702], [9.31, 10.219, 16.889], [7.419, 2.326, 22.82], [3.916, 0.894, 21.291], [0.417, 4.769, 22.746], [2.658, 1.538, 17.22], [5.669, 9.981, 20.8], [2.166, 7.261, 20.981], [5.669, 3.476, 22.385], [2.168, 2.008, 20.997], [4.212, 2.457, 12.846], [5.665, 7.255, 20.988], [9.946, 7.574, 14.693], [2.162, 9.984, 20.795], [9.167, 4.733, 20.795], [2.168, 3.48, 22.381], [5.668, 2.005, 21.004], [9.923, 0.82, 15.38], [10.316, 3.944, 17.783], [9.166, 2.009, 20.999], [7.417, 0.891, 21.292], [7.903, 3.64, 18.82], [8.546, 5.374, 16.481], [8.956, 7.525, 17.663], [2.164, 8.724, 22.374], [1.166, 9.656, 14.582], [5.884, 3.912, 18.75], [0.414, 6.143, 21.273], [7.42, 4.767, 22.753], [9.159, 9.984, 20.798], [9.174, 2.113, 18.434], [9.084, 5.551, 18.483], [0.416, 7.573, 22.801], [6.376, 5.351, 15.492], [8.321, 3.305, 13.767], [5.522, 9.972, 15.24], [6.899, 3.741, 14.675], [8.537, 1.6, 13.872], [6.087, 0.994, 14.525], [2.531, 5.499, 16.776], [6.282, 7.03, 16.425], [5.334, 9.884, 16.936], [0.373, 5.854, 12.143], [9.56, 3.97, 16.181], [7.563, 10.563, 13.681], [7.604, 6.117, 12.498], [1.918, 3.871, 11.432], [3.909, 9.801, 14.612], [6.974, 8.816, 18.764], [3.068, 5.783, 15.132], [5.544, 2.068, 18.254], [0.689, 4.4, 13.091], [9.818, 4.027, 14.438], [7.45, 6.285, 14.246]]}, "run_times": ["melt and quench of 2 cells with the learned potential PET-MAD, 64 runs (165 atoms): 2,324 to 6,083 s each on 4 vCPUs (AMD EPYC, Intel Xeon).", "r²SCAN relaxation, 128 runs (165 atoms): 109 to 715 s each on 16 vCPUs (AMD EPYC, Intel Xeon).", "HSE06 single point, 4 runs (165 atoms): 461 to 932 s each on 16 vCPUs (AMD EPYC, Intel Xeon)."]}